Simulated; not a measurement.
{"formula": "MgZnSnSe4", "space_group": "I-4", "property": "band gap", "method": {"name": "HSE06, without phonons or spin–orbit coupling, but for the values that name the coupling", "program": "dft", "known_error": "In our tests on 150 semiconductors to which it gave 1 to 4 eV, HSE06 missed the measured gap by 0.3 eV on average, and was up to about 1 eV too narrow in ionic ones."}, "notes": ["The change that spin–orbit coupling makes to the gap is from HSE06 made self-consistent with it.", "In our tests on 16 gaps under 4 eV, HSE06 with the coupling was 0.2 eV narrower than measured on average, and it can be 1 eV narrower in an ionic crystal."], "values": {"band_gap_eV": 2.19, "gap_type": "direct", "valence_top_at": "Γ", "conduction_bottom_at": "Γ", "least_direct_gap_eV": 2.19, "band_gap_with_spin_orbit_eV": 2.06, "least_direct_gap_with_spin_orbit_eV": 2.06}, "structure": {"cell": {"a": 5.737, "c": 11.21}, "sites": [["Mg", "2a", 0, 0, 0], ["Zn", "2c", 0, 0.5, 0.25], ["Sn", "2b", 0, 0, 0.5], ["Se", "8g", 0.2352, 0.259, 0.6395]], "relaxed_in": "r²SCAN+rVV10", "starting_structure": "a calculated one from the Alexandria database"}, "ground_state": {"method": "r²SCAN+rVV10", "program": "dft", "energy_above_hull_meV_per_atom": 43, "band_gap_eV": 1.7, "band_gap_with_spin_orbit_eV": 1.58, "magnetic_order": "none"}, "run_times": {"this_property": ["HSE06 single point, 2 runs (7 atoms): 8 s (16 k-points) and 14 s (4×4×4 k-mesh) on 16 vCPUs (AMD EPYC).", "HSE06+SOC single point (7 atoms, 16 k-points): 35 s on 16 vCPUs (AMD EPYC).", "Together these used 15 vCPU-minutes."]}}